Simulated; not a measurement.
{"formula": "Cs2TlCuF6", "space_group": "Fm-3m", "property": "effective masses", "method": {"name": "r²SCAN without spin–orbit coupling or phonons, as the bare bands' conductivity masses, averaged over each edge's carriers at 300 K", "program": "The DFT code and BoltzTraP2 26.3.1"}, "notes": ["The distance to the next band is the least at one k-point, among the states within 0.1 eV of the edge.", "The masses are averaged over magnetic domains.", "Spin–orbit coupling on its heavy atoms can change the masses markedly.", "The moments are held in their order, which a real crystal may have lost at 300 K. Another order, even of nearly the same energy, can halve or double a heavy mass.", "The remaining notes are on the crystal's structure and ground state.", "r²SCAN can choose the wrong magnetic order, or give one to a crystal that really has none."], "caution": "Some of these results are doubtful; see the notes after them.", "values": {"electron_mass_mₑ": 6.0, "electron_density_of_states_mass_mₑ": 18, "effective_density_of_conduction_states_at_300_K_per_cm3": 1.9e+21, "distance_to_the_next_conduction_band_of_its_spin_eV": 0.0, "hole_mass_mₑ": 0.55, "hole_density_of_states_mass_mₑ": 1.2, "effective_density_of_valence_states_at_300_K_per_cm3": 3.3e+19, "distance_to_the_next_valence_band_of_its_spin_eV": 0.97}, "structure": {"cell": {"a": 9.024}, "sites": [["Cs", "8c", 0.25, 0.25, 0.25], ["Tl", "4a", 0, 0, 0], ["Cu", "4b", 0.5, 0.5, 0.5], ["F", "24e", 0.2871, 0, 0]], "relaxed_in": "r²SCAN", "starting_structure": "a calculated one from the Open Quantum Materials Database"}, "ground_state": {"method": "r²SCAN", "program": "dft", "energy_above_hull_meV_per_atom": 26, "magnetic_order": "antiferromagnetic"}, "notes_on_the_results": {"notes": ["Two bands of one spin meet at the conduction bottom, to within 5 meV.", "The gap of these bands, 0.78 eV, is well under HSE06's, 1.70, but HSE06 can overstate the gaps of such compounds, so either may be the nearer.", "The magnetic cell is twice as large as the crystal's primitive cell. That folds the bands, so the next band can be the same one, brought from another wavevector.", "The remaining notes are on the crystal's structure and ground state.", "In its magnetic order, a distortion strains the crystal by up to 0.2%, which is averaged out in the structure that is given.", "Without a U, the gap in r²SCAN of a compound with moments on an open d shell can be several times too narrow."], "on_the_method": {"known_error": "We have no test on magnets or on bands as narrow as its electrons', whose masses depend strongly on the functional, and whose real carriers often hop as small polarons."}}, "run_times": {"this_property": ["r²SCAN single point with band energies, 5 runs (20 atoms, 108 k-points, spin-polarised): from 17 s (bands at 28 k-points) to 49 s (bands at 320 k-points) on 16 vCPUs (Intel Xeon), summing to 3.2 min.", "BoltzTraP2, band interpolation and Boltzmann transport (20 atoms, 6 bands, 372 irreducible k-points): 5 s on 4 vCPUs (AMD EPYC).", "Together these used 51 vCPU-minutes."]}}